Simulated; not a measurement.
{"material": "amorphous Ta₀.₆Ti₀.₄O₂.₃ on GaAs", "family": "amorphous insulators on silicon, germanium and other cubic channels", "design": {"channel": "GaAs", "host": "Ta", "guest": "Ti", "share": 0.4, "nitrogen": 0}, "what": "one cell of amorphous Ta₀.₆Ti₀.₄O₂.₃", "formula": "Ta18Ti12O69", "method": "Quenched from the melt with the learned potential PET-MAD, which also gave the vibrations, and relaxed with its cell in r²SCAN (our DFT code). The gap with vibrations is from one snapshot, so its difference from the gap at rest is noisy. A gap is at Γ. It passes over one filled level for every 20 anions, and up to as many empty ones that are spread over fewer than ten atoms. The optical permittivity is from r²SCAN in VASP.", "check_against_measurements": {"summary": "This method failed its check, against internal photoemission from one group on 12 channels and photoemission from seven groups on silicon. Between channels, a change in the insulator's conduction edge over the channel's valence edge was 0.68 eV off (root mean square), where 0.5 was allowed and predicting no change gives 0.70. A change of insulator was 0.69 eV off for electrons, against 0.64, and 0.87 for holes, against 0.92. Without silica, both were about twice as far off as predicting no change. Against internal photoemission, the conduction edges of insulators other than silica lay 0.5 eV too low on silicon, on average, and 0.5 eV too high on germanium. Barriers for holes were 0.7 eV too high on average, and Al₂O₃'s and HfO₂'s on silicon 0.9 to 2.3 eV too high. Nine of the alloy channels weren't compared, SiGe among them. The channel's gap, which the barrier for electrons subtracts, is unchecked, as are the density, the permittivity and the bonds.", "properties": {}}, "caveats": ["By our own rule, a cell is partly crystallised if its cations' strongest Bragg peak is over half a perfect crystal's. Glassy ones have 0.15 to 0.4 of it, and some lie between.", "The hybrid's gaps of these glasses can miss those of real films by about 2 eV either way. Silica's is 9.9 eV against a measured 8.9 (Afanas'ev and Stesmans, 2000)."], "quench_ps": 14.1, "partly_crystallised": false, "density_g_cm3": 5.153, "optical_permittivity_zz": 3.671, "gap_ev": {"r2scan": 3.791, "hse06": 4.83, "dielectric_dependent_pbe0": 5.814, "dielectric_dependent_pbe0_with_vibrations": 5.718}, "cations": {"Ta": {"anions_around": 5.389, "median_bond_angstrom": 1.925}, "Ti": {"anions_around": 4.75, "median_bond_angstrom": 1.856}}, "largest_force_left_ev_angstrom": 0.068, "structure_from_learned_potential": {"lattice_angstrom": [[11.598, 0.0, 0.0], [0.0, 11.598, 0.0], [0.0, 0.0, 11.598]], "sites_fractional": [["O", 0.213, 0.0612, 0.2733], ["Ta", 0.9248, 0.2142, 0.4268], ["Ta", 0.2765, 0.7388, 0.4567], ["Ta", 0.7842, 0.2491, 0.7069], ["O", 0.8525, 0.5341, 0.1168], ["O", 0.4502, 0.7477, 0.7911], ["O", 0.9793, 0.8467, 0.9214], ["Ta", 0.961, 0.9225, 0.5224], ["Ta", 0.1272, 0.2633, 0.1014], ["O", 0.6145, 0.4587, 0.97], ["O", 0.7948, 0.8737, 0.7962], ["O", 0.214, 0.224, 0.9794], ["Ta", 0.3997, 0.6067, 0.7304], ["Ti", 0.7541, 0.6198, 0.2041], ["O", 0.6179, 0.7992, 0.6408], ["O", 0.7378, 0.0024, 0.2126], ["O", 0.7916, 0.7663, 0.164], ["O", 0.3179, 0.0636, 0.8822], ["Ti", 0.1826, 0.1417, 0.8335], ["O", 0.8355, 0.2665, 0.5446], ["Ti", 0.2273, 0.1979, 0.3739], ["Ta", 0.0878, 0.4824, 0.4169], ["O", 0.8489, 0.1935, 0.2879], ["O", 0.5727, 0.1767, 0.3981], ["O", 0.1922, 0.0602, 0.6947], ["O", 0.0126, 0.154, 0.1228], ["O", 0.9155, 0.8117, 0.3903], ["O", 0.8358, 0.8164, 0.5761], ["O", 0.0097, 0.9295, 0.6825], ["Ta", 0.1192, 0.9347, 0.2597], ["O", 0.7778, 0.2211, 0.0624], ["O", 0.5223, 0.2068, 0.9687], ["Ti", 0.0109, 0.54, 0.1165], ["O", 0.6787, 0.4127, 0.4142], ["O", 0.0503, 0.0721, 0.8736], ["O", 0.1761, 0.2894, 0.7682], ["O", 0.4293, 0.7729, 0.4173], ["Ta", 0.3701, 0.444, 0.4671], ["O", 0.3481, 0.1775, 0.4701], ["O", 0.2206, 0.3718, 0.423], ["O", 0.6893, 0.6211, 0.5097], ["O", 0.2534, 0.5813, 0.42], ["Ti", 0.7536, 0.7517, 0.7143], ["O", 0.9511, 0.9622, 0.2254], ["O", 0.6005, 0.6225, 0.2651], ["O", 0.2201, 0.2774, 0.229], ["Ta", 0.1857, 0.9, 0.6944], ["O", 0.2899, 0.5371, 0.8243], ["O", 0.6858, 0.8105, 0.3726], ["Ta", 0.8531, 0.0976, 0.1435], ["O", 0.2027, 0.8054, 0.3248], ["O", 0.8817, 0.0538, 0.4886], ["Ti", 0.6774, 0.5011, 0.8273], ["O", 0.0772, 0.6551, 0.0359], ["O", 0.5384, 0.9885, 0.8181], ["O", 0.9766, 0.3722, 0.3902], ["O", 0.3202, 0.4537, 0.6265], ["O", 0.7284, 0.4346, 0.6683], ["O", 0.0778, 0.9615, 0.4214], ["Ta", 0.1806, 0.4412, 0.7266], ["O", 0.8285, 0.6027, 0.3353], ["O", 0.5002, 0.352, 0.5296], ["O", 0.0593, 0.4026, 0.0586], ["O", 0.6133, 0.3218, 0.1737], ["O", 0.5189, 0.0063, 0.578], ["Ti", 0.4539, 0.12, 0.8495], ["Ti", 0.802, 0.8723, 0.2754], ["Ti", 0.6228, 0.475, 0.5565], ["O", 0.6425, 0.202, 0.6323], ["O", 0.0915, 0.4526, 0.5917], ["Ta", 0.5774, 0.3206, 0.3304], ["O", 0.8462, 0.0203, 0.9947], ["O", 0.6832, 0.6563, 0.8184], ["Ta", 0.6453, 0.3011, 0.0069], ["O", 0.4287, 0.3824, 0.3204], ["Ta", 0.4999, 0.1638, 0.5594], ["O", 0.192, 0.8241, 0.836], ["Ta", 0.4984, 0.8872, 0.6997], ["O", 0.705, 0.301, 0.8476], ["O", 0.9228, 0.3358, 0.7354], ["Ta", 0.9082, 0.9829, 0.8526], ["O", 0.4853, 0.5627, 0.4758], ["O", 0.3434, 0.8946, 0.6485], ["O", 0.1545, 0.8097, 0.5567], ["O", 0.1454, 0.8841, 0.1025], ["O", 0.5374, 0.5189, 0.7103], ["O", 0.0863, 0.1818, 0.4396], ["Ti", 0.5769, 0.6977, 0.3983], ["O", 0.3233, 0.677, 0.611], ["O", 0.8639, 0.6249, 0.654], ["O", 0.0062, 0.6155, 0.4757], ["Ti", 0.1095, 0.7968, 0.9766], ["Ti", 0.9202, 0.4928, 0.7422], ["Ta", 0.8557, 0.6745, 0.4829], ["O", 0.8378, 0.1066, 0.7585], ["O", 0.4292, 0.1874, 0.712], ["O", 0.8311, 0.5043, 0.865], ["O", 0.0618, 0.523, 0.8041], ["O", 0.0749, 0.537, 0.26]]}, "structure_after_r2scan": {"lattice_angstrom": [[12.009, -0.305, -0.335], [-0.305, 11.748, 0.307], [-0.335, 0.307, 11.296]], "sites_fractional": [["O", 0.193, 0.074, 0.2886], ["Ta", 0.926, 0.2216, 0.4381], ["Ta", 0.297, 0.7465, 0.4526], ["Ta", 0.7689, 0.2415, 0.6914], ["O", 0.8345, 0.5309, 0.1142], ["O", 0.4904, 0.7329, 0.8158], ["O", 0.9615, 0.8595, 0.9332], ["Ta", 0.9454, 0.9195, 0.5269], ["Ta", 0.115, 0.2727, 0.0894], ["O", 0.6386, 0.4501, 0.9494], ["O", 0.79, 0.8945, 0.7915], ["O", 0.1978, 0.2487, 0.9651], ["Ta", 0.429, 0.6097, 0.7304], ["Ti", 0.749, 0.6173, 0.1997], ["O", 0.6132, 0.8237, 0.6348], ["O", 0.7429, 0.0066, 0.202], ["O", 0.7907, 0.764, 0.1591], ["O", 0.3153, 0.079, 0.9036], ["Ti", 0.1932, 0.1471, 0.8271], ["O", 0.8077, 0.258, 0.5243], ["Ti", 0.208, 0.2113, 0.3828], ["Ta", 0.0926, 0.4989, 0.4247], ["O", 0.8812, 0.199, 0.2843], ["O", 0.5398, 0.1832, 0.3949], ["O", 0.1978, 0.054, 0.6971], ["O", 0.0179, 0.1485, 0.1113], ["O", 0.8879, 0.8132, 0.3992], ["O", 0.8542, 0.7794, 0.6014], ["O", 0.0124, 0.9217, 0.684], ["Ta", 0.1095, 0.9425, 0.2719], ["O", 0.7797, 0.229, 0.0761], ["O", 0.5297, 0.1972, 0.9636], ["Ti", 0.9869, 0.5305, 0.1135], ["O", 0.6548, 0.4146, 0.4055], ["O", 0.0539, 0.0818, 0.8613], ["O", 0.2141, 0.2874, 0.7388], ["O", 0.4346, 0.7671, 0.3803], ["Ta", 0.3716, 0.4427, 0.466], ["O", 0.3325, 0.1871, 0.4743], ["O", 0.2174, 0.3825, 0.4323], ["O", 0.6881, 0.6249, 0.505], ["O", 0.2521, 0.5951, 0.4249], ["Ti", 0.7415, 0.7787, 0.71], ["O", 0.9464, 0.9655, 0.2331], ["O", 0.6022, 0.6208, 0.2509], ["O", 0.1981, 0.2892, 0.2305], ["Ta", 0.183, 0.8946, 0.7067], ["O", 0.3199, 0.54, 0.829], ["O", 0.6713, 0.8194, 0.3522], ["Ta", 0.8606, 0.1024, 0.1425], ["O", 0.2101, 0.8269, 0.3358], ["O", 0.8822, 0.0552, 0.4918], ["Ti", 0.7083, 0.4967, 0.8115], ["O", 0.0482, 0.6543, 0.0377], ["O", 0.539, 0.982, 0.8258], ["O", 0.9827, 0.3804, 0.4271], ["O", 0.3329, 0.4896, 0.623], ["O", 0.7116, 0.4145, 0.6599], ["O", 0.0696, 0.94, 0.4416], ["Ta", 0.2092, 0.4435, 0.7368], ["O", 0.8219, 0.59, 0.3384], ["O", 0.4848, 0.3527, 0.5401], ["O", 0.0266, 0.3976, 0.0561], ["O", 0.601, 0.3195, 0.1625], ["O", 0.4691, 0.9953, 0.577], ["Ti", 0.4532, 0.1059, 0.8551], ["Ti", 0.7934, 0.8711, 0.2673], ["Ti", 0.6169, 0.4795, 0.5458], ["O", 0.6275, 0.1803, 0.6283], ["O", 0.108, 0.4809, 0.6072], ["Ta", 0.5545, 0.3245, 0.3155], ["O", 0.8501, 0.0442, 0.9848], ["O", 0.7218, 0.6506, 0.8028], ["Ta", 0.6532, 0.2941, 0.9986], ["O", 0.4167, 0.3922, 0.3106], ["Ta", 0.4798, 0.1532, 0.5584], ["O", 0.1612, 0.8151, 0.8536], ["Ta", 0.4889, 0.8771, 0.7149], ["O", 0.7149, 0.2772, 0.8456], ["O", 0.9211, 0.3213, 0.7152], ["Ta", 0.9122, 0.9988, 0.8506], ["O", 0.4852, 0.5624, 0.461], ["O", 0.339, 0.8936, 0.7444], ["O", 0.2024, 0.8057, 0.5751], ["O", 0.1281, 0.8885, 0.1177], ["O", 0.5537, 0.5275, 0.7051], ["O", 0.0811, 0.1835, 0.4595], ["Ti", 0.5749, 0.6983, 0.3796], ["O", 0.3946, 0.7221, 0.6073], ["O", 0.8888, 0.5552, 0.6182], ["O", 0.0184, 0.6346, 0.455], ["Ti", 0.0848, 0.8012, 0.9912], ["Ti", 0.957, 0.4641, 0.7417], ["Ta", 0.8649, 0.6534, 0.4869], ["O", 0.8391, 0.1073, 0.7375], ["O", 0.4281, 0.1797, 0.7153], ["O", 0.8558, 0.4844, 0.8511], ["O", 0.0926, 0.4741, 0.8314], ["O", 0.0632, 0.5262, 0.2581]]}, "run_times": ["r²SCAN and HSE06 on the channel's crystal in our DFT code (8 atoms): 46 s on 16 vCPUs (Intel Xeon).", "melt, quench and vibrations of the glass with PET-MAD, 6 runs (99 atoms): 1,526 to 2,087 s each on 4 vCPUs (AMD EPYC).", "r²SCAN relaxation of the glass in our DFT code, 6 runs (99 atoms): 142 to 1,364 s each on 16 vCPUs (AMD EPYC, Intel Xeon).", "levels of the glass in our DFT code, once with HSE06 and twice with dielectric-dependent PBE0, 6 runs (99 atoms): 264 to 452 s each on 16 vCPUs (AMD EPYC, Intel Xeon).", "melt and quench of the insulator on the channel with PET-MAD, 10 runs (232 atoms): 645 to 1,286 s each on 16 vCPUs (AMD EPYC, Intel Xeon).", "r²SCAN relaxation of the stack in our DFT code, 10 runs (232 atoms): 216 to 870 s each on 16 vCPUs (AMD EPYC, Intel Xeon)."]}